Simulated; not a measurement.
{"formula": "AcPdSbH", "space_group": "P3m1", "property": "optical response and colour of a metal", "method": {"name": "r²SCAN", "program": "dft", "known_error": "In our tests on 21 metals, its reflectance near 633 nm missed the measured one by 4 percentage points in the median, but by 19 to 28 in copper, TiN and AuAl₂, and in an earlier test by 38 in VN."}, "notes": ["The spectrum is that of independent particles, without local fields or spin–orbit coupling. The free electrons' damping isn't calculated, but taken as 0.1 eV. The transitions between bands are smeared by 0.1 eV, and their lifetimes, which would smooth peaks and dips, are left out.", "A reflectance is a flat surface's at normal incidence, and the colour is that of its mirror reflection in daylight. They and ε are means over polarisations. The film is free-standing and has that mean ε, and the sunlight is AM1.5G. The sphere is far smaller than the wavelength, and a value for a range is a mean over photon energy. The dip is the lowest clear local minimum from 390 to 750 nm, and its place is only rough.", "The lowest plasmon is taken as the first energy at which ε₁ rises through zero with an ε₂ under 2, or under 5 if that zero is sharp. The strongest peak of energy loss can lie far higher."], "values": {"unscreened_plasma_energy_of_free_electrons_eV": 3.89, "least_unscreened_plasma_energy_over_polarisations_eV": 3.13, "polarisation_of_plasmon_and_onset": "along c", "lowest_plasmon_eV": 1.91, "interband_onset_eV": null, "width_of_clear_window_above_plasmon_eV": 0.0, "reflectance_percent": {"450 nm": 35, "550 nm": 24, "633 nm": 17, "650 nm": 22}, "permittivity_at_633_nm": {"ε1": 1.9, "ε2": 3.2}, "dip_in_reflectance": {"wavelength_nm": 620, "reflectance_percent": 16}, "interband_ε2": {"0.5 eV": 14, "0.75 eV": 21, "1 eV": 22, "1.25 eV": 13, "1.5 eV": 11, "2 eV": 2.8, "3 eV": 9.5, "5 eV": 8.1}, "colour_CIELAB": {"L*": 56, "a*": -6, "b*": -16, "C*": 17}, "sunlight_absorbed_by_an_opaque_piece_percent": 55, "daylight_through_a_10_nm_film_percent": 63, "width_of_hyperbolic_range_eV": 0.0, "absorption_of_a_small_sphere_in_water_um2_per_um3": {"400 to 700 nm": 14, "700 to 1350 nm": 13}, "mean_interband_ε2_from_800_to_2500_nm": 17}, "structure": {"cell": {"a": 4.665, "c": 4.474}, "sites": [["Ac", "1a", 0, 0, 0], ["Pd", "1b", "1/3", "2/3", 0.4451], ["Sb", "1c", "2/3", "1/3", 0.5173], ["H", "1b", "1/3", "2/3", 0.0586]], "relaxed_in": "r²SCAN", "starting_structure": "a calculated one from the Alexandria database"}, "ground_state": {"method": "r²SCAN", "program": "dft", "energy_above_hull_meV_per_atom": 0, "magnetic_order": "none"}, "notes_on_the_results": {"notes": ["The free electrons' plasma energy is 3.89 eV (3.1 across c and 5.1 along c). The plasmon is given for light polarised along c, where the crystal conducts best. With the transitions between bands, the lowest plasmon lies at 1.91 eV, where that polarisation's ε₁ rises through zero and ε₂, with the free electrons' part, is 2.7. With such a loss a zero counts only if its width is under a fifth of its energy, and this one's width is 0.27 eV, which depends on the assumed damping. By axis, the lowest plasmons are: none under 8 eV (a zero at 0.55 eV is too damped) across c and 1.91 eV along c.", "Up to 8 eV, the mean ε₂ of the transitions between bands has local peaks of 21 at 0.9 eV and 11 at 3.7 eV. For light polarised along c, the ε₂ of the transitions between bands is already over 1 at 0.3 eV, the lowest energy that is looked at, so no onset is given. It is over 1 at the plasmon, so no clear window, in which it would stay under 1, opens there.", "At 633 nm, depending on the polarisation, it reflects 18% across c and 15% along c, a contrast of 3 points.", "Between 0.5 and 5 eV, a small sphere of it in water absorbs with its most prominent peak at 1.79 eV, where its cross-section for each volume is 34 μm² per μm³ and ε is −2.4 + 3.9i for the polarisation that absorbs most. By 5 eV that cross-section has risen further, to 55. The sphere's plasmon needs ε₁ near −3.5 and a small ε₂.", "From 4.89 eV to 6.38 eV, ε₁ is negative for one polarisation and positive for another, and that is the widest of several such stretches. But to count as hyperbolic it has to be larger in size than ε₂ in both, and no such range is 0.05 eV wide. Within that stretch it comes nearest at 5.88 eV, where ε is −0.89 + 6.2i across c and 1.5 + 6.0i along c."]}, "run_times": {"this_property": ["r²SCAN single point with independent-particle optics (4 atoms, 900 k-points, 42 empty bands, k·p interpolation between the k-points): 33 min on 4 vCPUs (AMD EPYC)."]}}